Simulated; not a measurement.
{"formula": "FeNi2Pt", "space_group": "P4/mmm", "property": "magnetic ground state among collinear orders", "method": {"name": "r²SCAN", "program": "dft", "known_error": "On metals of V to Ni other than oxides and halides in our tests, it told rightly whether a magnet has a net moment or is an antiferromagnet in 82 of 96, made strong magnets' net moments 14% too large on average, and gave moments to 13 of 22 that have no magnetic order. Its competing phases and elements may have used one too. Put on one zero, their energies agreed within 0.13 meV per atom in nine of ten, but about one magnetic run in fifty ended in another state."}, "notes": ["The moments are spins alone, and a site's is that within a sphere whose radius is about 0.4 of its atom's shortest bond.", "The values with spin–orbit coupling rest on a further run, with no atom moved and the spins started along c. All the others leave it out.", "Moments that are too large can reverse the polarisation's sign, as they do in iron.", "In our tests r²SCAN made most magnetic metals' net moments too large, a few by over half. A weak moment can be several times too large, and even a large one may not be real."], "caution": "Some of these results are doubtful; see the notes after them.", "values": {"magnetic_order": "ferromagnetic", "kind_of_order_is_decided_in_this_method": true, "net_moment_μB_per_formula_unit": 5.32, "magnetisation_T": 1.26, "site_moments_μB": {"Fe": 3.36, "Ni": 0.91, "Pt": 0.39}, "spin_polarisation_at_fermi_level_percent": -55, "with_spin_orbit": {"sizes_of_spin_moments_μB": {"Fe": 3.35, "Ni": 0.9, "Pt": 0.38}, "net_spin_moment_μB_per_formula_unit": 5.29}, "without_it_on_the_same_k_points": {"sizes_of_spin_moments_μB": {"Fe": 3.36, "Ni": 0.91, "Pt": 0.39}, "net_spin_moment_μB_per_formula_unit": 5.31}, "list_of_orders": [{"order": "parallel spins", "energy_meV_per_magnetic_atom": 0}, {"order": "spins opposed in 1/6 of the Fe–Fe pairs at 3.66 Å", "energy_meV_per_magnetic_atom": 56}, {"order": "spins opposed in 1/3 of the Fe–Fe pairs at 3.66 Å", "energy_meV_per_magnetic_atom": 89}, {"order": "spins opposed in 2/3 of the Fe–Fe pairs at 3.66 Å", "energy_meV_per_magnetic_atom": 95}, {"order": "spins opposed in all of the Fe–Fe pairs at 3.66 Å", "energy_meV_per_magnetic_atom": 132}]}, "structure": {"cell": {"a": 3.66, "c": 3.66}, "sites": [["Fe", "1a", 0, 0, 0], ["Ni", "2e", 0, 0.5, 0.5], ["Pt", "1c", 0.5, 0.5, 0]], "relaxed_in": "r²SCAN", "starting_structure": "a calculated one from the Alexandria database"}, "ground_state": {"method": "r²SCAN", "program": "dft", "energy_above_hull_meV_per_atom": 0}, "notes_on_the_results": {"notes": ["By their coarse meshes of k-points, the list's energies can be several meV off.", "The polarisation is averaged over about 0.1 eV, and is negative since it favours the minority spin.", "This is the lowest state found from nine collinear starts. The list's distances and energies, per Fe or Ni atom, are from rougher runs with fewer k-points, on the structure relaxed from parallel spins. With the two compared states relaxed and with the full k-points, the best other state of short period (spins opposed in 1/3 of the pairs at 3.66 Å) lies 88 meV per Fe or Ni atom higher. An order that turns over less often, as with two layers up and two down, or unevenly, as with one spin in four, lies closer to parallel spins, at +56 meV per Fe or Ni atom in the rougher runs, but isn't counted as the best other state. The list leaves out further states, from +114 up."]}}